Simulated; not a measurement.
{"formula": "MgTi3Ni4", "space_group": "R-3m", "property": "optical response and colour of a metal", "method": {"name": "r²SCAN", "program": "dft", "known_error": "In our tests on 21 metals, its reflectance near 633 nm missed the measured one by 4 percentage points in the median, but by 19 to 28 in copper, TiN and AuAl₂, and in an earlier test by 38 in VN."}, "notes": ["The spectrum is that of independent particles, without local fields or spin–orbit coupling. The free electrons' damping isn't calculated, but taken as 0.1 eV. The transitions between bands are smeared by 0.1 eV, and their lifetimes, which would smooth peaks and dips, are left out.", "A reflectance is a flat surface's at normal incidence, and the colour is that of its mirror reflection in daylight. They and ε are means over polarisations. The film is free-standing and has that mean ε, and the sunlight is AM1.5G. The sphere is far smaller than the wavelength, and a value for a range is a mean over photon energy. The dip is the lowest clear local minimum from 390 to 750 nm, and its place is only rough.", "These are the figures of the magnetic order that is given, and can change much with that order. The plasma energy and colour can be far off if the moments are false.", "The lowest plasmon is taken as the first energy at which ε₁ rises through zero with an ε₂ under 2, or under 5 if that zero is sharp. The strongest peak of energy loss can lie far higher. Over 8 eV ε₁ often grazes zero, so the plasmon can be many eV wide, and another zero could have counted. Its energy hasn't been tested against measurement."], "caution": "The crystal's structure or ground state is in some doubt; see the notes after the results.", "structure": {"cell": {"a": 4.229, "c": 20.882}, "sites": [["Mg", "3a", 0, 0, 0], ["Ti", "3b", 0, 0, 0.5], ["Ti", "6c", 0, 0, 0.2535], ["Ni", "6c", 0, 0, 0.1334], ["Ni", "6c", 0, 0, 0.3835]], "relaxed_in": "r²SCAN", "starting_structure": "a calculated one from the Alexandria database"}, "values": {"unscreened_plasma_energy_of_free_electrons_eV": 3.02, "least_unscreened_plasma_energy_over_polarisations_eV": 2.47, "polarisation_of_plasmon_and_onset": "across c", "lowest_plasmon_eV": 15.25, "interband_onset_eV": null, "reflectance_percent": {"450 nm": 49, "550 nm": 46, "633 nm": 41, "650 nm": 40}, "permittivity_at_633_nm": {"ε1": 6.9, "ε2": 13}, "dip_in_reflectance": {"wavelength_nm": 660, "reflectance_percent": 40}, "interband_ε2": {"0.5 eV": 98, "0.75 eV": 45, "1 eV": 25, "1.25 eV": 18, "1.5 eV": 14, "2 eV": 13, "3 eV": 20, "5 eV": 6.6}, "colour_CIELAB": {"L*": 73, "a*": -3, "b*": -5, "C*": 6}, "sunlight_absorbed_by_an_opaque_piece_percent": 44, "daylight_through_a_10_nm_film_percent": 27, "width_of_hyperbolic_range_eV": 0.0, "absorption_of_a_small_sphere_in_water_um2_per_um3": {"400 to 700 nm": 11, "700 to 1350 nm": 8.0}, "mean_interband_ε2_from_800_to_2500_nm": 33}, "ground_state": {"method": "r²SCAN", "program": "dft", "energy_above_hull_meV_per_atom": 45, "magnetic_order": "antiferromagnetic", "kind_of_order_is_decided_in_this_method": false}, "notes_on_the_results": {"notes": ["The free electrons' plasma energy is 3.02 eV (3.3 across c and 2.5 along c). The plasmon is given for light polarised across c, where the crystal conducts best. That polarisation's ε₁ first rises through zero at 1.54 eV, but with an ε₂ of 12 that is too damped to count as a plasmon. The lowest zero that is sharp, or has little loss, is the plasmon at 15.25 eV.", "Up to 8 eV, the mean ε₂ of the transitions between bands has local peaks of 21 at 3.2 eV and 5.1 at 6.6 eV. For light polarised across c, the ε₂ of the transitions between bands is already over 1 at 0.3 eV, the lowest energy that is looked at, so no onset is given. A clear window, in which it stays under 1 just above the plasmon, is looked for only where the plasmon lies under 5 eV.", "Between 0.5 and 5 eV, a small sphere of it in water absorbs with its most prominent peak at 1.72 eV, where its cross-section for each volume is 12 μm² per μm³ and ε is −1.0 + 13i for the polarisation that absorbs most. By 5 eV that cross-section has risen further, to 67. The sphere's plasmon needs ε₁ near −3.5 and a small ε₂.", "From 1.54 eV to 1.76 eV, ε₁ is negative for one polarisation and positive for another, and that is the widest of several such stretches. But to count as hyperbolic it has to be larger in size than ε₂ in both, and no such range is 0.05 eV wide. Within that stretch it comes nearest at 1.65 eV, where ε is 2.4 + 12i across c and −2.8 + 14i along c.", "The remaining notes are on the crystal's structure and ground state.", "The magnetic order is undecided, since the lowest states are too close to rank with confidence. Only some starts reach its moments, and DFT often gives such a metal moments that the real one lacks, so this one's may not be real."]}, "run_times": {"this_property": ["r²SCAN single point with independent-particle optics (8 atoms, 864 k-points, 130 bands, k·p interpolation between the k-points, spin-polarised): 5.2 min on 4 vCPUs (AMD EPYC)."]}}